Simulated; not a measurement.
{"formula": "LaRh3Si2", "space_group": "P6/mmm", "property": "surface energy and work function", "of": {"face": "(1 0 -1 0)", "terminations": ["Si, with 2 Rh at 0.81 Å beneath it as cut", "LaRh, with Si at 1.62 Å beneath it as cut"]}, "method": {"name": "r²SCAN on a slab", "program": "dft", "known_error": "In our r²SCAN tests, work functions were 0.2 eV too low on average and up to 0.7 (37 faces of 16 crystals), and five elements' mean surface energies within 21% of measurement; compounds' are untested."}, "notes": ["The surface stress is rough: in our test on one face of a metal, it went from 0.8 to 1.9 N/m with the mesh and the thickness.", "The cut breaks 19.6 La–Rh (3.35 Å), 14.7 La–Si (3.25 Å), 9.8 Rh–Rh (2.81 Å) and 9.8 Rh–Si (2.44 Å) bonds per nm², for the two new faces together.", "The slab's two sides differ, so its energy and stress are their means, and any pair of numbers is in the order of the terminations.", "The slab is bare and stoichiometric. A learned potential (PET-OMat) chose its cut and starting positions, from which r²SCAN relaxed it, with its middle held. A reconstruction may have been missed, and no other thickness was tried.", "The remaining notes are on the crystal's structure and ground state.", "A real form can lie above another if it is made at high pressure or temperature. DFT can also misrank two forms, as r²SCAN puts rutile above anatase, and hcp Co above bcc."], "caution": "Some of these results are doubtful; see the notes after them.", "structure": {"cell": {"a": 5.625, "c": 3.635}, "sites": [["La", "1a", 0, 0, 0], ["Rh", "3g", 0.5, 0, 0.5], ["Si", "2c", "1/3", "2/3", 0]], "relaxed_in": "r²SCAN", "starting_structure": "a calculated one from the Materials Project", "slab": {"atoms": 18, "thickness_A": 14.6, "surface_cell": {"a": 3.63, "b": 5.63, "gamma": 90.0}}}, "values": {"mean_surface_energy_J_per_m2": 1.98, "work_function_eV": [4.72, 3.6], "mean_tensile_surface_stress_averaged_over_directions_N_per_m": 1.7, "outer_atoms_move_out_from_slab_middle_A": [{"Si": -0.21}, {"La": -0.11, "Rh": -0.05}]}, "ground_state": {"method": "r²SCAN", "program": "dft", "energy_above_hull_meV_per_atom": 44, "magnetic_order": "none"}, "notes_on_the_results": {"notes": ["The final run, on a finer mesh than the relaxation's, leaves forces of up to 0.09 eV/Å, so the moves are rough.", "Another cut of this face gives 1.94 J/m².", "The remaining notes are on the crystal's structure and ground state.", "The crystal lies 44 meV per atom above another structure of this formula, one from the Materials Project in space group Imma."]}, "run_times": {"this_property": ["The learned potential PET-OMat, first guess at the structure, which DFT may not use (6 atoms): 9 s on 4 vCPUs (Intel Xeon).", "The learned potential PET-OMat, screening and relaxations of candidate slabs, 3 runs (at most 112 atoms): from 49 s (1 face) to 4.7 min (11 faces) on 16 vCPUs (AMD EPYC), summing to 6.6 min.", "r²SCAN relaxation in a fixed cell, 6 runs (cell with vacuum): from 19 s (24 atoms, 49 k-points, 5 steps) to 2.5 min (36 atoms, 36 k-points, 11 steps) on 16 vCPUs (AMD EPYC), summing to 7.3 min.", "r²SCAN single point, 9 runs: from 14 s (24 atoms, 100 k-points, cell with vacuum) to 2.4 min (60 atoms, 45 k-points, cell with vacuum) on 16 vCPUs (AMD EPYC), summing to 8.0 min.", "r²SCAN single point, 3 runs (6 atoms): from 12 s (1,800 k-points) to 41 s (2,430 k-points) on 4 vCPUs, summing to 93 s.", "Together these used 6.0 vCPU-hours.", "These runs were for 6 cuts of its faces together."]}}